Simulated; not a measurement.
{"formula": "Ni3Pt4", "space_group": "R3", "property": "relaxed structure and formation energy", "method": {"name": "r²SCAN", "program": "dft", "known_error": "On magnetic metals in our tests, it missed measured formation enthalpies by 0.08 eV per atom and volumes by 2% on average. Its competing phases and elements may have used one too. Put on one zero, their energies agreed within 0.13 meV per atom in nine of ten, but about one magnetic run in fifty ended in another state."}, "notes": ["A learned potential took the relaxation's first steps, and DFT finished it. No distortion of lower symmetry was looked for, except any that an order of spins or orbitals brings, so the crystal may be unstable against one.", "The values with spin–orbit coupling rest on a further run, with no atom moved and the spins started along c. All the others leave it out.", "The hull is built from a list of measured and predicted phases of these elements, in the same method. Most of those were relaxed by a learned potential and then loosely by DFT, which in a few left the potential's cell as it was.", "In our tests the cohesive energies of 22 transition metals missed by 0.4 eV per atom on average, and a compound carries its elements' errors in proportion.", "The states at the Fermi level are averaged over about 0.1 eV.", "A label such as Pt1 counts that element's sites, in the structure's order.", "The formation energy is relative to ferromagnetic fcc Ni and fcc Pt.", "Our list of phases has no other structure of this formula, so none was compared.", "r²SCAN can give a metal moments that are too large, or that the real one lacks, and can choose the wrong order."], "structure": {"cell": {"a": 7.074, "c": 6.581}, "sites": [["Ni", "9b", 0.0479, 0.2365, 0], ["Pt", "3a", 0, 0, 0.3213], ["Pt", "9b", 0.138, 0.7096, 0.3382]], "relaxed_in": "r²SCAN", "before_relaxation": {"source": "a calculated one from the Alexandria database", "space_group": "R3", "cell": {"a": 7.139, "c": 6.6}, "sites": [["Ni", "9b", 0.0462, 0.2365, 0], ["Pt", "3a", 0, 0, 0.3189], ["Pt", "9b", 0.1423, 0.7148, 0.3386]]}}, "values": {"formation_energy_eV_per_atom": -0.081, "energy_above_hull_meV_per_atom": 47, "cohesive_energy_eV_per_atom": 5.32, "band_gap_eV": 0.0, "states_at_fermi_level_per_eV_per_atom": 0.97, "unenhanced_sommerfeld_coefficient_mJ_per_K2_per_mol_of_atoms": 2.3, "density_g_per_cm3": 16.7, "volume_Å3_per_atom": 13.58, "magnetic_order": "ferromagnetic", "kind_of_order_is_decided_in_this_method": true, "net_moment_μB_per_formula_unit": 4.17, "formation_energy_with_spin_orbit_eV_per_atom": -0.074, "band_gap_with_spin_orbit_eV": 0.0, "states_at_fermi_level_with_spin_orbit_per_eV_per_atom": 0.99, "dimensions_of_bonding": 3, "is_polar": true, "nearest_neighbours_Å": {"Ni–Pt": 2.61}, "neighbours": {"Ni": "8 Pt at 2.61 to 2.72 Å and 4 Ni (2 at 2.65 and 2 at 2.69 Å) [cuboctahedron]", "Pt1": "6 Ni (3 at 2.61 and 3 at 2.68 Å) and 6 Pt (3 at 2.68 and 3 at 2.78 Å) [cuboctahedron]", "Pt2": "6 Ni at 2.64 to 2.72 Å and 6 Pt at 2.66 to 2.78 Å [cuboctahedron]"}, "lowest_mixture_of_other_formulas": [{"formula": "NiPt", "space_group": "P4/mmm", "share_of_atoms": 0.571, "formation_energy_eV_per_atom": -0.132, "structure_is_from": "the Materials Project"}, {"formula": "NiPt2", "space_group": "I4/mmm", "share_of_atoms": 0.429, "formation_energy_eV_per_atom": -0.125, "structure_is_from": "Alexandria"}], "energy_above_that_mixture_meV_per_atom": 47}, "notes_on_the_results": {"notes": ["The relaxed crystal is itself among the listed phases, one from Alexandria."]}, "run_times": {"relaxation_and_ground_state": ["The learned potential PET-OMat, first guess at the structure, which DFT may not use (7 atoms): 16 s on 4 vCPUs (Intel Xeon).", "r²SCAN single point, 4 runs (7 atoms): from 11 s (100 k-points, spin-polarised) to 30 s (648 k-points, spin-polarised, light settings) on 4 vCPUs (AMD EPYC), summing to 78 s.", "r²SCAN single point, 11 runs (spin-polarised): from 12 s (7 atoms, 800 k-points, light settings) to 92 s (28 atoms, 200 k-points, light settings) on 16 vCPUs, summing to 8.7 min.", "r²SCAN relaxation, 2 runs (7 atoms, spin-polarised, 9 steps): 32 s (8×8×8 k-mesh) and 3.0 min (1,008 k-points) on 16 vCPUs (AMD EPYC).", "r²SCAN single point, 2 runs (7 atoms, 540 k-points, spin-polarised, light settings): 92 s to 1.7 min each on 4 vCPUs (AMD EPYC).", "r²SCAN relaxation (7 atoms, 8×8×8 k-mesh, spin-polarised, 7 steps): 10 min on 16 vCPUs (AMD EPYC).", "r²SCAN single point with band energies, 3 runs (7 atoms, 1,008 k-points, bands at 408 k-points, spin-polarised): 61 to 90 s each on 16 vCPUs (AMD EPYC), summing to 3.8 min.", "r²SCAN single point with density of states (7 atoms, 245 k-points, 1,960-point k-mesh for the density of states, spin-polarised): 43 s on 16 vCPUs (AMD EPYC).", "r²SCAN+SOC single point with density of states (7 atoms, 245 k-points, 1,960-point k-mesh for the density of states): 12 min on 16 vCPUs (AMD EPYC).", "Together these used 11 vCPU-hours."]}}